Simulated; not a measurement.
{"formula": "YGa3", "space_group": "R-3m", "property": "Bader charges", "method": {"name": "r²SCAN, with Bader's analysis of the density", "program": "our DFT code", "known_error": "In our tests on over 100 crystals, our DFT code's and VASP's mean charges of an element differed by 0.01 e in the median, and by about 0.3 e at most, in perchlorates, where our DFT code's match a calculation with all the electrons."}, "notes": ["Sites are numbered by element in the order of the structure's list, and are given only where an element's atoms differ by 0.05 e or more.", "A Bader charge is not an oxidation state: in a salt it's usually smaller, and in an alloy it also counts how the atoms share the space.", "Our own script averages the atoms' charges, and gives any maximum of the density on a bond between two like atoms of a non-metal or metalloid to those atoms.", "Electrons between the atoms, as in an electride, count as an atom's unless the density has a maximum there."], "caution": "The crystal's structure or ground state is in some doubt; see the notes after the results.", "structure": {"cell": {"a": 6.216, "c": 27.429}, "sites": [["Y", "6c", 0, 0, 0.1319], ["Y", "6c", 0, 0, 0.2877], ["Ga", "18h", 0.1399, 0.8601, 0.4565], ["Ga", "18h", 0.1601, 0.8399, 0.0415]], "relaxed_in": "r²SCAN", "starting_structure": "a guess, made by putting other elements into another crystal's structure, and relaxing or resizing it with learned potentials"}, "values": {"mean_charges_e": {"Y": 1.54, "Ga": -0.51}, "charges_of_unlike_sites_e": {"Ga1": -0.56, "Ga2": -0.47}, "mean_basin_volumes_Å3": {"Y": 15.8, "Ga": 20.3}}, "ground_state": {"method": "r²SCAN", "program": "our DFT code", "energy_above_hull_meV_per_atom": 22, "magnetic_order": "none"}, "notes_on_the_results": {"notes": ["The remaining notes are on the crystal's structure and ground state.", "Another structure of this formula, one from the Materials Project in space group P6_3/mmc, lies 14 meV per atom below the crystal."]}, "run_times": {"this_property": ["Our DFT code, r²SCAN single point with Bader charges (16 atoms, 320 k-points): 14 s on 16 vCPUs (AMD EPYC)."]}}